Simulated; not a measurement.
{"material": "amorphous Al₆₂Zr₂₄Mg₁₄ oxide", "nominal_atomic_percent": {"Al": 24.31, "Mg": 5.49, "O": 60.78, "Zr": 9.41}, "how_its_cells_were_made": "The learned potential PET-MAD-S 1.6 cooled 6 melts of about 99 atoms (starting temperature 3400 to 4400 K) at 74 to 96 K/ps, with its pressure corrected to DFT's, to 45% of their starting temperature, and then to 300 K in a few ps. VASP, in r²SCAN+rVV10 without spin, then relaxed each glass's atoms and volume at 0 K. Springs kept the hot anions from pairing. So fast a quench leaves more disorder than a real glass has, and the composition may really crystallise or unmix.", "cell": "Number 1 of 6. One cell's values scatter about the glass's.", "atoms_in_the_cell": {"Al": 24, "Mg": 6, "O": 60, "Zr": 9}, "structure": {"method": "A learned potential's quench, last relaxed in r²SCAN+rVV10 by our DFT code.", "cubic_cell_side_angstrom": 10.504, "positions_angstrom": {"Al": [[3.69, 7.36, 1.39], [1.96, 9.44, 7.13], [5.69, 5.73, 0.11], [8.64, 0.1, 9.61], [9.94, 9.41, 1.53], [10.37, 4.07, 6.13], [8.67, 4.38, 1.34], [6.8, 0.62, 5.16], [4.91, 8.85, 6.09], [6.6, 3.06, 6.26], [0.2, 6.93, 5.45], [7.19, 8.56, 0.5], [3.62, 4.43, 2.21], [2.36, 1.33, 9.43], [5.99, 8.32, 3.34], [8.87, 8.87, 4.59], [10.37, 3.49, 9.26], [0.92, 2.79, 1.47], [2.84, 3.88, 5.13], [1.78, 8.84, 9.93], [4.98, 5.71, 5.08], [9.56, 6.74, 10.12], [3.87, 1.25, 6.55], [4.76, 2.04, 0.68]], "Mg": [[2.49, 10.45, 1.85], [8.8, 2.86, 3.97], [6.1, 3.18, 3.26], [7.46, 0.57, 1.95], [4.63, 7.9, 9.02], [6.9, 5.74, 7.89]], "O": [[7.89, 1.97, 6.0], [10.37, 5.24, 9.25], [5.87, 8.54, 7.52], [1.36, 8.26, 5.88], [3.61, 10.01, 6.57], [3.41, 1.01, 0.33], [9.06, 0.3, 0.8], [4.99, 3.27, 9.96], [7.68, 4.27, 2.84], [9.71, 6.34, 3.97], [4.55, 2.95, 2.14], [10.33, 2.96, 7.55], [1.12, 3.62, 4.97], [2.07, 7.03, 2.14], [2.51, 4.86, 9.04], [8.14, 10.04, 5.8], [0.53, 7.61, 9.57], [3.12, 2.1, 5.21], [6.56, 6.25, 6.09], [5.56, 1.53, 6.23], [6.66, 9.34, 1.97], [1.0, 0.34, 6.41], [3.69, 4.82, 3.9], [9.82, 9.49, 3.28], [8.8, 4.32, 5.42], [5.16, 5.85, 8.9], [6.47, 1.59, 0.61], [7.63, 7.9, 3.92], [9.03, 3.28, 10.42], [1.82, 10.27, 8.83], [6.02, 4.07, 4.97], [5.75, 9.63, 4.74], [0.42, 5.66, 6.68], [5.82, 6.4, 3.58], [1.49, 1.52, 2.47], [4.25, 8.32, 2.75], [8.93, 8.16, 0.65], [7.12, 1.51, 3.6], [1.96, 4.2, 1.77], [9.7, 5.83, 1.18], [1.55, 6.28, 4.42], [8.27, 6.92, 8.74], [3.37, 8.35, 0.02], [3.81, 4.71, 6.39], [4.27, 5.67, 1.15], [10.05, 3.54, 2.32], [7.14, 4.77, 0.23], [9.25, 7.82, 6.04], [7.29, 9.5, 9.51], [3.32, 2.07, 8.07], [4.14, 7.4, 5.4], [5.91, 7.44, 0.23], [8.26, 1.54, 8.66], [6.5, 3.77, 7.86], [1.08, 2.46, 10.14], [9.46, 9.88, 8.17], [1.06, 9.52, 0.9], [2.63, 7.96, 8.14], [9.98, 1.56, 4.82], [2.26, 9.93, 3.79]], "Zr": [[7.69, 5.85, 4.39], [2.63, 7.96, 4.1], [4.13, 4.12, 8.32], [0.64, 5.62, 2.68], [7.14, 2.89, 9.68], [7.96, 8.55, 7.6], [9.53, 1.04, 6.81], [1.37, 1.15, 4.48], [1.42, 6.29, 8.28]]}}, "density": {"method": "The volume that VASP's r²SCAN+rVV10 gave after the learned potential's quench.", "known_error": "It was 4% from the measured density (root mean square) in 45 oxide glasses and dense films.", "g_per_cm3": 3.69}, "thermal_conductivity": {"method": "Calculated by the harmonic theory of Allen and Feldman, in r²SCAN+rVV10 without spin, by our plane-wave PAW DFT code. That relaxed the cell's atoms again at its volume, to 0.003 eV/Å, and found its force constants by perturbation theory, at 500 eV and Γ. They were interpolated to 4×4×4 wavevectors, with the long-ranged forces of the Born charges. A mode's diffusivity sums its couplings to the others by the heat flux, and we gave that sum's delta function a Gaussian's standard deviation of 1.4 meV, which is four spacings of the lower half of the modes. The modes have Bose–Einstein statistics, and the structure is frozen at every temperature. Anharmonicity, the long free paths of sound waves, any electrons' heat and a film's interfaces are left out.", "known_error": "It usually reads low, and it failed its check on films. For about 55 bulk oxide glasses at room temperature, it gave a median 0.8 of the measured value, and 0.65 to 1.1 for eight in ten. About a quarter of those were measured as diffusivities, which we multiplied by our own heat capacities. For 19 oxide and nitride films the median was 0.8 too, but that range was 0.5 to 1.6, and it predicted the changes between one laboratory's films no better than assuming none. In–Zn and In–Ga–Zn oxides read 0.45 to 0.75, and no oxide of Hf or Zr could be checked. Other temperatures are nearly unchecked, and the cold values can be much lower still, as Si₃N₄'s was at 100 K.", "at_300_k_w_per_m_k": 1.22, "along_x_y_and_z_at_300_k_w_per_m_k": [1.25, 1.2, 1.21], "by_temperature_w_per_m_k": {"100 K": 0.51, "150 K": 0.775, "200 K": 0.972, "250 K": 1.12, "300 K": 1.22, "400 K": 1.35, "500 K": 1.43, "600 K": 1.47}}, "dielectric_response": {"method": "Perturbation theory in r²SCAN+rVV10 by our DFT code, on a shifted 2×2×2 mesh, with the ions' part from the harmonic modes at Γ. One soft mode can dominate that part in a cell.", "known_error": "These weren't themselves checked against measurements. In 356 oxide cells both constants were a median 2% above those of a method in VASP, whose static constant erred by about 25% against measured oxides. That one was 1.6 to 1.8 times too high for five of nine films with much La or Zr, and only 0.4 to 0.6 of the four highest measured constants, those of Nb₂O₅, SrTa₂O₆, LaLuO₃ and a bismuth borate.", "electronic_dielectric_constant": 3.22, "static_dielectric_constant": 10.4, "mean_born_charges_e": {"Al": 2.78, "Mg": 2.06, "O": -2.01, "Zr": 4.58}}, "run_times": ["r²SCAN+rVV10 relaxation, perturbation theory with a field and Allen–Feldman sums in our DFT code (99 atoms): 370 s on 16 vCPUs (AMD EPYC)."]}